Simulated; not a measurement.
{"formula": "Ge2MoO6", "space_group": "C2/c", "property": "lattice thermal conductivity", "of": {"temperature_K": 300}, "method": {"name": "harmonic phonons by finite displacements in r²SCAN+U", "program": "Our DFT code for the forces and phonopy 4.13 for the interpolation, with our own scripts for the force constants and sums", "known_error": "In our tests of r²SCAN, 11 of 136 crystals with a measured structure had an imaginary mode, and in 7 crystals whose lowest mode was at 20i to 73i cm⁻¹, VASP's lay within 9 cm⁻¹ of it."}, "notes": ["Wavevectors q are in the reciprocal axes of the conventional cell.", "The remaining notes are on the crystal's structure and ground state.", "The gap in r²SCAN+U may be too narrow, but a U on Mo or W can also open a gap in a crystal that is really a metal.", "r²SCAN+U can choose the wrong magnetic order, or give one to a crystal that really has none."], "caution": "The crystal's structure or ground state is in some doubt; see the notes after the results.", "structure": {"cell": {"a": 9.91, "b": 9.035, "c": 5.649, "beta": 109.71}, "sites": [["Ge", "8f", 0.1961, 0.0879, 0.2373], ["Mo", "4e", 0, 0.4077, 0.25], ["O", "8f", 0.1138, 0.4272, 0.6428], ["O", "8f", 0.1308, 0.0087, 0.4571], ["O", "8f", 0.1357, 0.2683, 0.1957]], "relaxed_in": "r²SCAN+U (U = 2.7 eV on Mo)", "starting_structure": "a calculated one from the Alexandria database"}, "values": {"conductivity_W_per_m_K": null}, "ground_state": {"method": "r²SCAN+U", "program": "our DFT code", "energy_above_hull_meV_per_atom": 109, "magnetic_order": "ferromagnetic"}, "notes_on_the_results": {"notes": ["No conductivity was calculated, since the Boltzmann equation needs every phonon to be real.", "There are imaginary modes at 1 of the 6 wavevectors that were calculated. The lowest calculated mode is 58i cm⁻¹ at the zone-boundary point q = (1, 0, 0). It has 86% of its kinetic energy on O. O moves furthest. So the crystal would distort at 0 K, unless zero-point motion prevents it. Heat can make such a structure stable, which harmonic phonons can't show.", "The remaining notes are on the crystal's structure and ground state.", "A U works against bonds between atoms of Mo or W, and favours moments in their place: in our tests with r²SCAN, it removed the pairs of MoO₂'s measured structure, and took the real La₂Mo₂O₇ from 9 to 67 meV per atom above the hull. Here such atoms have moments and lie near enough to bond, so those moments, the structure and any gap may be false, and the crystal may seem more stable than it is."]}, "run_times": {"this_property": ["Our DFT code, r²SCAN+U single point, 125 runs (spin-polarised): from 16 s (18 atoms, 96 k-points) to 2.0 min (36 atoms, 48 k-points) on 16 vCPUs, summing to 2.2 h.", "Our DFT code, PBEsol+U single point, 5 runs (18 atoms, spin-polarised): from 6 s (24 k-points, light settings) to 83 s (168 k-points) on 4 vCPUs, summing to 2.0 min.", "Our DFT code, PBEsol+U search for the lowest filling of the orbitals, 2 runs (18 atoms, 12 k-points, spin-polarised, light settings): 5 to 36 s each on 4 vCPUs.", "Our DFT code, PBEsol+U relaxation (18 atoms, 36 k-points, spin-polarised, 9 steps): 27 s on 4 vCPUs (AMD EPYC 9R45).", "Our DFT code, PBEsol+U single point with band energies, 2 runs (18 atoms, 168 k-points, spin-polarised): 1.9 min (bands at 97 k-points) and 2.7 min (bands at 37 k-points) on 4 vCPUs.", "Our DFT code, PBEsol+U DFPT permittivity and Born charges with their ground state (18 atoms, 96 k-points, 96-point k-mesh for the field's response in a reduced basis, spin-polarised): 2.1 min on one H100 GPU.", "phonopy, phonon spectrum and thermal properties from given force constants (18 atoms): 5 s on 4 vCPUs (AMD EPYC).", "phonopy, phonon density of states from given force constants (18 atoms): 3 s on 4 vCPUs (AMD EPYC).", "Together these used 35 vCPU-hours and 2.1 min of an H100."]}}